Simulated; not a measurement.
{"formula": "V6Mn5Ir", "space_group": "Immm", "property": "magnetic moments under pressure", "method": {"name": "r²SCAN, from cells of slightly less and more volume with the shape and atoms relaxed, at 0 K", "program": "dft", "known_error": "In our tests of r²SCAN on three strongly magnetic metals, the net moment's fall with pressure was within 12% of the measured one in two of them, but three times too small in YFe₂, and in 29 crystals whose d ln m/d ln V was 1 or more, another meta-GGA found no magnetic order in half, and typically differed by a factor of two in the rest."}, "notes": ["r²SCAN can give V, Cr or Mn moments that are too large, or that the real metal lacks, and may then make it far too soft. In one test, on ten metals in which a third or more of the atoms were of those elements and had at least 1 μB, three bulk moduli were 24 to 43% below the measured ones, and the rest within 18%.", "The values leave out spin–orbit coupling.", "The remaining notes are on the crystal's structure and ground state.", "r²SCAN can give a metal moments that are too large, or that the real one lacks, and can choose the wrong order.", "r²SCAN's large moments on V made several metals' volumes over 5% too large in our tests."], "structure": {"cell": {"a": 4.251, "b": 6.004, "c": 12.742}, "sites": [["V", "4g", 0, 0.2476, 0], ["V", "8l", 0, 0.2509, 0.333], ["Mn", "2b", 0, 0.5, 0.5], ["Mn", "4i", 0, 0, 0.167], ["Mn", "4j", 0.5, 0, 0.3333], ["Ir", "2c", 0.5, 0.5, 0]], "relaxed_in": "r²SCAN", "starting_structure": "a calculated one from the Alexandria database"}, "values": {"log_moment_slope_with_log_volume": 1.67, "hydrostatic_bulk_modulus_GPa": 112}, "ground_state": {"method": "r²SCAN", "program": "dft", "energy_above_hull_meV_per_atom": 33, "magnetic_order": "ferrimagnetic"}, "notes_on_the_results": {"notes": ["With 2% less and more volume (steps of 0.02 in ln V), and the shape and atoms relaxed, in the same magnetic order, the pressure changes by +2.33 and −2.14 GPa, which is a bulk modulus of 112 GPa. Each 1% of volume changes a by 0.33%, b by 0.32% and c by 0.34%.", "The integral of the spin density's size, which is 2.44 μB per atom, changes by −3.43% when squeezed and by +3.24% when stretched, so d ln m/d ln V is 1.67. The net moment changes by −0.145 and +0.120 μB per formula unit."]}, "run_times": {"this_property": ["r²SCAN relaxation in a fixed cell, 6 runs (12 atoms, 540 k-points, spin-polarised): from 15 s (2 steps) to 69 s (3 steps) on 16 vCPUs, summing to 2.6 min."]}}